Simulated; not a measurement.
{"formula": "C13H10Cl2O3S", "space_group": "P-1", "property": "orbital make-up of the electronic states", "method": {"name": "r²SCAN+rVV10, with Löwdin's projections of the states", "program": "our DFT code", "known_error": "In our tests on 61 crystals, our DFT code and VASP agreed within 0.05 eV on a centre and 1 point on a share nine times in ten, but another choice of orbitals often changes a share by 10 to 60% of itself, and typically moves a centre by 0.1 eV, or by 0.3 for an early metal's d and 0.7 for a metal's p."}, "notes": ["Our DFT code projects the states on free atoms' orbitals, made orthogonal by Löwdin's method, and our own script averages over energy, so counts and shares are approximate.", "A shell's centre is the mean energy of the middle 80% of its filled states, over all its element's atoms, and its marks are the means around their 10% and 90% points. Its count includes its share of the bonds, so a formally empty shell has one too.", "Energies are from the valence-band top, and states are counted down to −12 eV. A shell may have gaps between its marks, so its centre is a mean and needn't be a level. Weight in a distant band can pull a mark far out, and the centre too.", "The shares of the highest filled and the lowest empty state are means over any states that are degenerate with them. Those within 0.3 eV can differ, since a flatter band nearby can outweigh that state.", "The rest of the states lies in shells that aren't named, such as most elements' outer s, or in no orbital, as between the atoms.", "The remaining notes are on the crystal's structure and ground state.", "In a crystal of molecules, the gap in r²SCAN+rVV10 was typically 35 to 45% narrower than by G₀W₀ in our tests."], "caution": "Some of these results are doubtful; see the notes after them.", "values": {"filled_shells": {"C 2p": {"electrons_per_atom": 2.8, "centre_eV": -4.39, "lower_mark_eV": -9.0, "upper_mark_eV": -0.6}, "H 1s": {"electrons_per_atom": 0.7, "centre_eV": -5.17, "lower_mark_eV": -9.6, "upper_mark_eV": -2.6}, "O 2p": {"electrons_per_atom": 4.6, "centre_eV": -3.88, "lower_mark_eV": -7.8, "upper_mark_eV": -1.9}, "S 3p": {"electrons_per_atom": 1.4, "centre_eV": -7.08, "lower_mark_eV": -10.2, "upper_mark_eV": -3.6}, "Cl 3p": {"electrons_per_atom": 5.1, "centre_eV": -2.79, "lower_mark_eV": -6.2, "upper_mark_eV": -1.0}}, "shares_within_0.3_eV_of_the_valence_band_top_percent": {"C 2p": 67, "Cl 3p": 26, "O 2p": 5, "the rest": 2}, "shares_within_0.3_eV_of_the_conduction_band_bottom_percent": {"C 2p": 74, "S 3p": 8, "O 2p": 7, "H 1s": 3, "Cl 3p": 1, "the rest": 8}, "shares_of_the_highest_filled_state_percent": {"C 2p": 62, "Cl 3p": 31, "O 2p": 5, "the rest": 2}, "shares_of_the_lowest_empty_state_percent": {"C 2p": 75, "S 3p": 7, "O 2p": 6, "H 1s": 3, "Cl 3p": 1, "the rest": 8}}, "structure": {"cell": {"a": 7.712, "b": 8.33, "c": 10.471, "alpha": 99.31, "beta": 94.83, "gamma": 105}, "sites": [["C", "2i", 0.0404, 0.2664, 0.0576], ["C", "2i", 0.0476, 0.5975, 0.7459], ["C", "2i", 0.0721, 0.3287, 0.1922], ["C", "2i", 0.1147, 0.7198, 0.0139], ["C", "2i", 0.1726, 0.1892, 0.9924], ["C", "2i", 0.2005, 0.5843, 0.8202], ["C", "2i", 0.2427, 0.913, 0.4534], ["C", "2i", 0.2361, 0.6455, 0.9543], ["C", "2i", 0.2672, 0.7577, 0.4006], ["C", "2i", 0.3018, 0.9885, 0.5833], ["C", "2i", 0.3481, 0.6735, 0.4812], ["C", "2i", 0.3837, 0.9034, 0.6625], ["C", "2i", 0.4045, 0.7449, 0.612], ["H", "2i", 0.0231, 0.5497, 0.6416], ["H", "2i", 0.1165, 0.1204, 0.8937], ["H", "2i", 0.1406, 0.7697, 0.1179], ["H", "2i", 0.1924, 0.3192, 0.2483], ["H", "2i", 0.2151, 0.103, 0.0485], ["H", "2i", 0.2245, 0.7026, 0.2984], ["H", "2i", 0.2949, 0.2878, 0.986], ["H", "2i", 0.2852, 0.1114, 0.6218], ["H", "2i", 0.3554, 0.6342, 1.0106], ["H", "2i", 0.3669, 0.5512, 0.4435], ["O", "2i", 0.2588, 0.3813, 0.6235], ["O", "2i", 0.4769, 0.4531, 0.8271], ["O", "2i", 0.486, 0.6618, 0.6935], ["S", "2i", 0.3537, 0.4986, 0.7393], ["Cl", "2i", 0.1379, 0.0182, 0.3549], ["Cl", "2i", 0.4629, 0.9969, 0.8233]], "relaxed_in": "r²SCAN+rVV10", "starting_structure": "a measured one from the Crystallography Open Database"}, "ground_state": {"method": "r²SCAN+rVV10", "program": "our DFT code", "energy_above_hull_meV_per_atom": 261, "magnetic_order": "none"}, "notes_on_the_results": {"notes": ["What a shell has below the lowest energy that is counted, as in the 2s bands of N, O and F, is left out, so its count can be short. That limit may run through a band here, so the marks and centres of S 3p may depend on it."]}, "run_times": {"this_property": ["Our DFT code, r²SCAN+rVV10 single point with density of states (58 atoms, 48 k-points, 336-point k-mesh for the density of states): 2.5 min on 16 vCPUs (AMD EPYC)."]}}